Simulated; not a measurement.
{"formula": "LaMgRh", "space_group": "Pnma", "property": "surface energy and work function", "of": {"face": "(0 0 1)", "termination": "LaMgRh, with Mg at 1.46 Å beneath it as cut"}, "method": {"name": "r²SCAN on a slab", "program": "dft", "known_error": "In our r²SCAN tests, work functions were 0.2 eV too low on average and up to 0.7 (37 faces of 16 crystals), and five elements' mean surface energies within 21% of measurement; compounds' are untested."}, "notes": ["The surface stress is rough: in our test on one face of a metal, it went from 0.8 to 1.9 N/m with the mesh and the thickness.", "The slab is bare and stoichiometric. A learned potential (PET-OMat) chose its cut and starting positions, from which r²SCAN relaxed it. A reconstruction may have been missed, and no other thickness was tried."], "structure": {"cell": {"a": 7.669, "b": 4.172, "c": 16.936}, "sites": [["La", "4c", 0.0485, 0.25, 0.2196], ["La", "4c", 0.167, 0.25, 0.4387], ["Mg", "4c", 0.1335, 0.25, 0.6479], ["Mg", "4c", 0.4946, 0.25, 0.5633], ["Rh", "4c", 0.2439, 0.25, 0.0616], ["Rh", "4c", 0.2552, 0.25, 0.8138]], "relaxed_in": "r²SCAN", "starting_structure": "a measured one from the Crystallography Open Database", "slab": {"atoms": 24, "thickness_A": 16.9, "surface_cell": {"a": 4.17, "b": 7.67, "gamma": 90.0}}}, "values": {"surface_energy_J_per_m2": 0.98, "work_function_eV": 2.81, "tensile_surface_stress_averaged_over_directions_N_per_m": 0.2, "outer_atoms_move_out_from_slab_middle_A": {"Mg": 0.19, "La": -0.04, "Rh": -0.47}}, "ground_state": {"method": "r²SCAN", "program": "dft", "energy_above_hull_meV_per_atom": 0, "magnetic_order": "none"}, "notes_on_the_results": {"notes": ["The cut breaks 12.5 La–Mg (3.28 to 3.55 Å), 12.5 La–Rh (3.03 Å), 6.3 La–La (3.90 Å), 6.3 Mg–Mg (2.99 Å) and 6.3 Mg–Rh (2.85 Å) bonds per nm², for the two new faces together.", "Another cut of this face gives 1.02 J/m²."]}, "run_times": {"this_property": ["The learned potential PET-OMat, first guess at the structure, which DFT may not use (24 atoms): 11 s on 4 vCPUs (AMD EPYC).", "The learned potential PET-OMat, screening and relaxations of candidate slabs, 4 runs: from 49 s (at most 112 atoms, 1 face) to 7.7 min (at most 112 atoms, 14 faces) on 16 vCPUs, summing to 11 min.", "r²SCAN relaxation in a fixed cell, 6 runs (cell with vacuum): from 50 s (24 atoms, 45 k-points, 6 steps) to 6.8 min (96 atoms, 18 k-points, 7 steps) on 16 vCPUs, summing to 14 min.", "r²SCAN single point, 10 runs: from 45 s (24 atoms, 104 k-points, cell with vacuum) to 3.7 min (96 atoms, 26 k-points, cell with vacuum) on 16 vCPUs (Intel Xeon), summing to 17 min.", "Together these used 11 vCPU-hours.", "These runs were for 6 cuts of its faces together."]}}